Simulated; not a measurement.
{"formula": "MnAuTe4", "space_group": "P2/m", "property": "band gap", "method": {"name": "HSE06, without phonons or spin–orbit coupling", "program": "dft", "known_error": "In our tests HSE06 left no gap in two magnets that are measured to have one of about 1 eV or more."}, "notes": ["The calculation keeps the crystal's symmetry, so it could miss a gap that needs orbitals or charges to order, or atoms to pair.", "The remaining notes are on the crystal's structure and ground state.", "r²SCAN+rVV10 can give a metal moments that are too large, or that the real one lacks, and can choose the wrong order."], "structure": {"cell": {"a": 5.497, "b": 4.067, "c": 7.427, "beta": 90.36}, "sites": [["Mn", "1a", 0, 0, 0], ["Au", "1f", 0, 0.5, 0.5], ["Te", "2m", 0.2336, 0, 0.3365], ["Te", "2n", 0.3091, 0.5, 0.873]], "relaxed_in": "r²SCAN+rVV10", "starting_structure": "a calculated one, made by putting other elements into a structure from the Materials Project or the Crystallography Open Database and relaxing it with the learned potential PET-OMat"}, "values": {"band_gap_eV": 0.0}, "ground_state": {"method": "r²SCAN+rVV10", "program": "dft", "energy_above_hull_meV_per_atom": 13, "band_gap_eV": 0.0, "band_gap_with_spin_orbit_eV": 0.0, "magnetic_order": "ferromagnetic"}, "notes_on_the_results": {"notes": ["Neither spin has a gap at the Fermi level in HSE06."]}, "run_times": {"this_property": ["HSE06 single point with band energies, 2 runs (6 atoms, 96 k-points, bands at 9 k-points, spin-polarised): 45 to 53 s each on 16 vCPUs (AMD EPYC).", "PBEsol+U single point, 2 runs (6 atoms, 18 k-points, spin-polarised): 8 s each on 4 vCPUs (AMD EPYC).", "PBEsol+U search for the lowest filling of the orbitals (6 atoms, 18 k-points, spin-polarised, light settings): 6 s on 4 vCPUs (AMD EPYC).", "Together these used 28 vCPU-minutes."]}}